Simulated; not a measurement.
{"formula": "Mg5O(OH)8", "space_group": "P-3m1", "property": "spin–orbit splittings at the band edges", "method": {"name": "r²SCAN with spin–orbit coupling", "program": "dft", "known_error": "In our tests on 11 semiconductors with no atom heavier than tellurium, r²SCAN's split-off energies were typically 5% under the measured ones (in Carrier and Wei, arXiv:cond-mat/0403409), while its gaps are usually too narrow, and its spin splittings have had only one test against measurement (Sakano et al., arXiv:1205.3005)."}, "notes": ["The bands, and so the gap, were made self-consistent with spin–orbit coupling, with no atom moved.", "The crystal has an inversion, which with time reversal keeps every level twofold, so no band's spins are split.", "The remaining notes are on the crystal's structure and ground state.", "The gap in r²SCAN+rVV10 is typically 20 to 30% too narrow, by our tests."], "structure": {"cell": {"a": 3.101, "c": 21.171}, "sites": [["Mg", "1a", 0, 0, 0], ["Mg", "2c", 0, 0, 0.2188], ["Mg", "2d", "1/3", "2/3", 0.4431], ["O", "1b", 0, 0, 0.5], ["O", "2d", "1/3", "2/3", 0.0494], ["O", "2d", "1/3", "2/3", 0.268], ["O", "2d", "1/3", "2/3", 0.606], ["O", "2d", "1/3", "2/3", 0.8306], ["H", "2d", "1/3", "2/3", 0.0947], ["H", "2d", "1/3", "2/3", 0.3133], ["H", "2d", "1/3", "2/3", 0.6514], ["H", "2d", "1/3", "2/3", 0.876]], "relaxed_in": "r²SCAN+rVV10", "starting_structure": "a calculated one from the Materials Project"}, "values": {"r²SCAN_gap_without_the_coupling_eV": 4.8, "r²SCAN_gap_with_the_coupling_eV": 4.79, "valence_top_at": "Γ", "conduction_bottom_at": "Γ", "valence_spin_splitting_meV": 0, "valence_spin_splitting_coefficient_α_eV_Å": 0, "conduction_spin_splitting_meV": 0, "conduction_spin_splitting_coefficient_α_eV_Å": 0}, "ground_state": {"method": "r²SCAN+rVV10", "program": "dft", "energy_above_hull_meV_per_atom": 10, "magnetic_order": "none"}, "notes_on_the_results": {"notes": ["Without the coupling, neither edge is a threefold level that lies clear of the other bands, so no split-off energy is given."]}, "run_times": {"this_property": ["r²SCAN single point, 2 runs (22 atoms): 8 s (144 k-points) and 24 s (288 k-points) on 4 vCPUs (Intel Xeon).", "r²SCAN single point with band energies (22 atoms, 144 k-points, bands at 52 k-points): 6 s on 16 vCPUs (Intel Xeon).", "r²SCAN single point with band energies (22 atoms, 144 k-points, bands at 8 k-points): 8 s on 4 vCPUs (Intel Xeon).", "r²SCAN+SOC single point with band energies (22 atoms, 144 k-points, with a search for the band edges over many further k-points): 9 s on 16 vCPUs (AMD EPYC).", "Together these used 6.7 vCPU-minutes."]}}